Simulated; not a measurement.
{"formula": "Ba6Sr3Zn", "space_group": "P2_1/m", "property": "altermagnetism and spin splitting", "method": {"name": "r²SCAN", "program": "dft", "known_error": "Its classing of a given order agreed with a second analysis for all 137 antiferromagnets in our tests, so it is as sure as the calculated order and structure."}, "notes": ["These values belong to the calculated collinear order, which may well not be the real one, and another order would have others.", "The remaining notes are on the crystal's structure and ground state.", "r²SCAN can give a metal moments that are too large, or that the real one lacks, and can choose the wrong order."], "caution": "The crystal's structure or ground state is in some doubt; see the notes after the results.", "values": {"is_altermagnet": false, "largest_spin_moment_within_a_sphere_μB": 0.14}, "structure": {"cell": {"a": 15.656, "b": 4.388, "c": 17.454, "beta": 107.15}, "sites": [["Ba", "2e", 0.0991, 0.25, 0.3264], ["Ba", "2e", 0.2067, 0.25, 0.1103], ["Ba", "2e", 0.3551, 0.25, 0.7354], ["Ba", "2e", 0.6172, 0.25, 0.7027], ["Ba", "2e", 0.7591, 0.25, 0.1184], ["Ba", "2e", 0.8717, 0.25, 0.4163], ["Sr", "2e", 0.0216, 0.25, 0.8929], ["Sr", "2e", 0.3703, 0.25, 0.5043], ["Sr", "2e", 0.4508, 0.25, 0.0803], ["Zn", "2e", 0.1069, 0.25, 0.7336]], "relaxed_in": "r²SCAN", "starting_structure": "a calculated one from the Alexandria database"}, "ground_state": {"method": "r²SCAN", "program": "dft", "energy_above_hull_meV_per_atom": 65, "magnetic_order": "antiferromagnetic"}, "notes_on_the_results": {"notes": ["In the calculated order, spins are parallel out to 10.79 Å, and opposed in all of the Ba2–Ba4 pairs at 10.90 Å and in all of the Ba2–Ba2 pairs at 11.17 Å. An element's sites are numbered as they come in the structure. The real crystal's pattern can be another.", "It isn't an altermagnet, since a translation takes one spin's atoms to the other's, which makes the two spins' bands the same at every k-point. None of the orders that were searched is one.", "The remaining notes are on the crystal's structure and ground state.", "Started from a learned potential's guess instead, DFT relaxes the crystal into another form, with space group P2_1/m and 59.09 Å³ per atom, which is 23 meV per atom lower, and which the energy above the hull doesn't count."]}}